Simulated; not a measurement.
{"formula": "HfAgAuZn", "space_group": "F-43m", "property": "orbital make-up of the electronic states", "method": {"name": "r²SCAN, with Löwdin's projections of the states", "program": "our DFT code", "known_error": "In our tests on 61 crystals, our DFT code and VASP agreed within 0.05 eV on a centre and 1 point on a share nine times in ten, but another choice of orbitals often changes a share by 10 to 60% of itself, and typically moves a centre by 0.1 eV, or by 0.3 for an early metal's d and 0.7 for a metal's p."}, "notes": ["Our DFT code projects the states on free atoms' orbitals, made orthogonal by Löwdin's method, and our own script averages over energy, so counts and shares are approximate.", "A shell's centre is the mean energy of the middle 80% of its filled states, over all its element's atoms, and its marks are the means around their 10% and 90% points. Its count includes its share of the bonds, so a formally empty shell has one too.", "In our tests against measurement (in arXiv:1505.05245 and arXiv:2007.11150), r²SCAN put the d states of Zn and Cd 1.6 to 3.2 eV too high.", "Energies are from the Fermi level, and states are counted down to −12 eV, or −17 for Hf 5d and Zn 3d. A shell may have gaps between its marks, so its centre is a mean and needn't be a level. Weight in a distant band can pull a mark far out, and the centre too.", "Densities of states are of both spins, and are converged to about 5%, except beside narrow peaks and in dips. Those at the Fermi level are averaged over about 0.1 eV, so beside a steep edge they take in its tail.", "The rest of the states lies in shells that aren't named, such as most elements' outer s, or in no orbital, as between the atoms. Most metals' empty p shells aren't projected on, so their neighbours' counts and shares take in part of that weight.", "These states are calculated without spin–orbit coupling, which would split Au 5d and Hf 5d."], "values": {"filled_shells": {"Hf 5d": {"electrons_per_atom": 3.6, "centre_eV": -2.42, "lower_mark_eV": -6.4, "upper_mark_eV": -0.3}, "Ag 4d": {"electrons_per_atom": 9.8, "centre_eV": -4.96, "lower_mark_eV": -6.4, "upper_mark_eV": -3.6}, "Au 5d": {"electrons_per_atom": 9.5, "centre_eV": -5.27, "lower_mark_eV": -6.4, "upper_mark_eV": -3.7}, "Zn 3d": {"electrons_per_atom": 9.9, "centre_eV": -7.63, "lower_mark_eV": -7.8, "upper_mark_eV": -7.1}}, "states_at_the_fermi_level_per_eV_per_atom": 0.4, "mean_states_per_eV_per_atom_in_ranges_from_the_fermi_level": {"−1.5 to 0 eV": 0.48, "−0.3 to 0 eV": 0.45, "0 to 0.3 eV": 0.3, "0 to 1.5 eV": 0.31}, "shares_at_the_fermi_level_percent": {"Hf 5d": 68, "Ag 4d": 6, "Au 5d": 4, "Zn 3d": 1, "the rest": 21}, "states_at_the_fermi_level_per_eV_per_atom_of_its_element": {"Hf 5d": 1.08, "Ag 4d": 0.09, "Au 5d": 0.066, "Zn 3d": 0.016}}, "structure": {"cell": {"a": 6.508}, "sites": [["Hf", "4a", 0, 0, 0], ["Ag", "4b", 0.5, 0.5, 0.5], ["Au", "4c", 0.25, 0.25, 0.25], ["Zn", "4d", 0.75, 0.75, 0.75]], "relaxed_in": "r²SCAN", "starting_structure": "a calculated one from the Open Quantum Materials Database"}, "ground_state": {"method": "r²SCAN", "program": "our DFT code", "energy_above_hull_meV_per_atom": 114, "magnetic_order": "none"}, "notes_on_the_results": {"notes": ["Within 1.5 eV of the Fermi level the density of states, per eV and atom and averaged over about 0.1 eV, is highest (0.60) at −0.45 eV. Within 1.5 eV of the Fermi level it is lowest (0.18) at +0.40 eV."]}, "run_times": {"this_property": ["Our DFT code, r²SCAN single point with density of states (4 atoms, 10×10×10 k-mesh, 18×18×18 k-mesh for the density of states): 36 s on 4 vCPUs (Intel Xeon)."]}}